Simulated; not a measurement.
{"formula": "YCo2CP", "space_group": "Cmcm", "property": "altermagnetism and spin splitting", "method": {"name": "r²SCAN", "program": "dft", "known_error": "Its classing of a given order agreed with a second analysis for all 137 antiferromagnets in our tests, so it is as sure as the calculated order and structure."}, "notes": ["The remaining notes are on the crystal's structure and ground state.", "r²SCAN puts the magnetic metals Cr, Fe and Co too low in energy beside many of their compounds, so one that has been made can seem unstable, most of all where that element is among its competing phases."], "caution": "The crystal's structure or ground state is in some doubt; see the notes after the results.", "structure": {"cell": {"a": 3.659, "b": 10.411, "c": 6.585}, "sites": [["Y", "4c", 0, 0.4542, 0.25], ["Co", "8f", 0, 0.1664, 0.0552], ["C", "4a", 0, 0, 0], ["P", "4c", 0, 0.7301, 0.25]], "relaxed_in": "r²SCAN", "starting_structure": "a calculated one, made by putting other elements into a structure from the Materials Project or the Crystallography Open Database and relaxing it with the learned potential PET-OMat"}, "values": {"is_altermagnet": false, "largest_spin_moment_within_a_sphere_μB": 0.47}, "ground_state": {"method": "r²SCAN", "program": "dft", "energy_above_hull_meV_per_atom": 110, "magnetic_order": "antiferromagnetic"}, "notes_on_the_results": {"notes": ["In the calculated order, spins are parallel out to 2.63 Å, and opposed in all of the Co–Co pairs at 3.54 Å and in none at 3.66 Å. The real crystal's pattern can be another.", "It isn't an altermagnet, since a translation takes one spin's atoms to the other's, which makes the two spins' bands the same at every k-point. None of the orders that were searched is one.", "The remaining notes are on the crystal's structure and ground state.", "DFT often gives a metal weak moments that the real one lacks, so this one's may not be real."]}}